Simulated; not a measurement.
{"title": "On chlorinated monoclinic HfO₂(-111), with 9.2 Cl per nm², one Hf atom takes 1 OCH₃ in exchange for the surface's halide", "sort": "ligand exchange", "process": "A model of a step in thermal atomic layer etching. Materials and reagents are varied systematically, so this pair needn't be a known or workable etch.", "surface": "chlorinated monoclinic HfO₂(-111), with 9.2 Cl per nm². The reacting atom is one of the top Hf atoms, chosen for its bonds to Cl. As prepared it has 4 O and 3 Cl as neighbours, of which no Cl is terminal. But the starting surface here is a rebuilt form that a search found, 0.76 eV below the prepared one in r²SCAN+rVV10, in which the Hf atom has already come out onto the surface, 3.2 Å from its site, and has 5 Cl and 1 O as neighbours. Some O and Cl have also changed sites.", "notation": "Each energy is that of its equation's right side less the left, so it's negative where energy is released. What isn't in square brackets is a gas.", "series": [{"series": "On chlorides, heavier halides and chlorinated surfaces, a metal atom takes 1 OCH₃ in exchange for the surface's halide", "what_changes": "the surface", "here": "chlorinated monoclinic HfO₂(-111), with 9.2 Cl per nm²"}, {"series": "On surfaces of HfO₂ that end in a halide, a metal atom takes 1 OCH₃ in exchange for the surface's halide", "what_changes": "the face or the site", "here": "chlorinated monoclinic HfO₂(-111), with 9.2 Cl per nm²"}, {"series": "On chlorinated monoclinic HfO₂(-111), with 9.2 Cl per nm², one Hf atom takes 1 of an anionic ligand in exchange for the surface's halide", "what_changes": "the ligand", "here": "OCH₃"}, {"series": "On chlorinated monoclinic HfO₂(-111), with 9.2 Cl per nm², one Hf atom takes one OCH₃ after another", "what_changes": "their number", "here": 1}], "method": {"slab": "The slab was cut from the bulk crystal, with 3 trilayers, of which the lowest is held. Some of the top layer's O were each exchanged for two Cl, at places that were sought with the learned potential PET-MAD and ranked in r²SCAN+rVV10. Its back has the same ending, which is held too. For this record DFT relaxed all but the 42 held atoms of the slab's 120 (Hf₃₆O₆₀Cl₂₄), in a periodic cell of 11.87 by 12.09 Å at 114° (1.31 nm²) that is 30 Å high.", "dft": "Plane-wave PAW DFT in our DFT code, with a cutoff of 570 eV (around which the plane waves fade out), the Γ point alone, Gaussian smearing of 0.02 eV and a dipole correction. Each gas is one molecule in a box, at the same cutoff. Structures were converged on r²SCAN+rVV10's own forces, to 0.03 eV/Å unless a doubt says otherwise, by our optimiser, in which a learned potential only chooses the next point. Each energy is then a single point with a search for lower electronic states, magnetic ones included. The values in HSE06-D3(BJ), rev-vdW-DF2, RPBE and ωB97M-V are such single points on r²SCAN+rVV10's structures, and not those methods' own minima or saddles. RPBE has no dispersion term, so can put a state that dispersion binds, as it does a large adsorbed molecule, far too high.", "search": "Each changed surface was searched with the potential PET-MAD-S 1.6, learned from r²SCAN without spin, with D3(BJ) added, in 288 to 528 relaxations from random starts, short hot dynamics, ligands placed anew and hops of anions. Only forms in which every ligand is whole and bonded to the reacting atom, and no other metal atom has moved by over 1.6 Å, were counted. Those counts include a deeper search, from new starts and with more moves of anions, for the starting surface, the surface with 1 OCH₃ on its Hf atom and 1 Cl fewer and the surface without its Hf atom and 4 Cl. The prepared surface stays the start unless DFT puts another form over 0.1 eV lower. The vacancy was also searched without the limit on moves, which gained 0.1 eV at most. More starts were then made from these states' forms and their relatives' (with other ligands, or more or fewer, on this slab or a like one), and most were first relaxed and ranked with a second learned potential. Such a start led DFT to the given form of [the starting surface] and [the surface with 1 OCH₃ on its Hf atom and 1 Cl fewer]. This record's counts and times leave out that ranking, and the starts that weren't kept. Molecules' shapes and spins were searched with the learned potential OrbMol-v2. DFT relaxed the lowest one or few of each, and its own lowest is given. A lower form may exist."}, "known_errors": ["This sort missed our check against the temperatures at which chlorosilanes and TiCl₄ begin to etch fluoride powders, which tests only an order. Over 17 cases, the energy of an atom's whole removal from one flat face in r²SCAN+rVV10 put 28 of 38 like pairs (74%) in the measured order, where the mark was 75% and chance gives 50%. Those cases rest on seven slabs, and no other ligand or sort of surface was tested.", "A search with twice the effort and another seed led DFT to a form of one of the changed surfaces over 0.1 eV lower in 11 of 46 repeated cases (by up to 1.33 eV). Those repeats were made without any deeper search. On halides, slabs with 1.5 to 2.1 times the atoms changed 12 cases' energies by 0.076 eV on average (2.1% of their mean size), and by at most 0.22. VASP, on the same structures and where it found the same total moments, changed 26 cases' energies by 0.035 eV on average (1.3% of their mean size), and by at most 0.18. A finer k-mesh changed 24 cases' energies by 0.007 eV on average (0.2% of their mean size), and by at most 0.08.", "With two or more ligands on the atom, one search alone can miss a far lower form. ", "Molecules and crystals passed our check of the changes between like cases, against measured or tabulated enthalpies, which include the vibrations that these energies lack. r²SCAN+rVV10's mean errors, with their shares of the enthalpies' mean size, were 0.17 eV (5%) for 19 sublimations of halides, 0.10 eV (9%) for 13 gaseous dimers and adducts, 0.31 eV (33%) for 9 gas reactions that each exchange two to four F for Cl (half of it from InF₃ alone) and 0.33 eV (35%) for 4 reactions that form gaseous acetylacetonates. In the first two groups its values mostly lie above the enthalpies. On r²SCAN+rVV10's structures the four shares were 4, 8, 50 and 52% in HSE06-D3(BJ); 11, 10, 39 and 46% in rev-vdW-DF2; 43, 42, 41 and 53% in RPBE; 4, 5, 35 and 24% in ωB97M-V.", "Energies are electronic ones, extrapolated to no smearing, with no zero-point, thermal or entropy terms and no spin–orbit coupling. They hold for this slab and coverage, and the slab's size wasn't varied for this case.", "These are differences between minima. No barrier was calculated, nor any decomposition of the ligands, and each gas is the one written molecule, though some would condense or form larger ones."], "doubts": ["Its Cl are crowded, as close as about 3 Å, so taking one off also releases strain."], "values": [{"quantity": "energy to take up the last ligand from its acid", "definition": "[the starting surface] + CH₃OH → [the surface with 1 OCH₃ on its Hf atom and 1 Cl fewer] + HCl", "eV": {"r²SCAN+rVV10": -0.24, "HSE06-D3(BJ)": -0.16, "rev-vdW-DF2": -0.24, "RPBE": -0.12, "ωB97M-V": -0.26}, "agreement": "The 4 methods with dispersion agree on the sign, and span 0.10 eV, or 42% of r²SCAN+rVV10's value. RPBE, without dispersion, has the same sign as r²SCAN+rVV10."}, {"quantity": "energy for the atom to leave with its ligands", "definition": "[the surface with 1 OCH₃ on its Hf atom and 1 Cl fewer] → [the surface without its Hf atom and 4 Cl] + HfCl₃(OCH₃)", "eV": {"r²SCAN+rVV10": 2.56, "HSE06-D3(BJ)": 2.76, "rev-vdW-DF2": 2.1, "ωB97M-V": 2.79}}, {"quantity": "energy for the atom to leave as its plain halide", "definition": "[the starting surface] → [the surface without its Hf atom and 4 Cl] + HfCl₄", "eV": {"r²SCAN+rVV10": 2.27, "HSE06-D3(BJ)": 2.53, "rev-vdW-DF2": 1.85, "RPBE": 0.02, "ωB97M-V": 2.51}, "agreement": "The 4 methods with dispersion agree on the sign, and span 0.68 eV, or 30% of r²SCAN+rVV10's value."}, {"quantity": "energy of the whole removal from this site", "definition": "[the starting surface] + CH₃OH → [the surface without its Hf atom and 4 Cl] + HfCl₃(OCH₃) + HCl", "eV": {"r²SCAN+rVV10": 2.32, "HSE06-D3(BJ)": 2.6, "rev-vdW-DF2": 1.86, "RPBE": 0.09, "ωB97M-V": 2.53}, "agreement": "The 4 methods with dispersion agree on the sign, and span 0.74 eV, or 32% of r²SCAN+rVV10's value. RPBE, without dispersion, has the same sign as r²SCAN+rVV10."}], "notes": ["Around the vacancy, 1 of the surface's own O has changed site. That state's energy includes this, on which the methods can differ much."], "states": {"about": "All of these are r²SCAN+rVV10's, unless a key names another method. An atom's number is its place in the cell, and a bonded neighbour is any atom within about 1.3 times the sum of the covalent radii. A slab's gap and edges are those of the whole thin slab at its k-points, surface states and underside included, so they aren't the material's own. Where a molecule has no bound empty level, its LUMO is a state of its box. The dipole is the whole cell's, and is positive where its positive end is on top. Numbers differ from state to state. Positions are those of the reacting atom, its ligands and their bonded neighbours, or of the atoms around a vacancy, with the vacuum along +z.", "each": [{"state": "the starting surface", "formula": "Hf₃₆O₆₀Cl₂₄", "other_starts_relaxed_by_dft_lie_higher_by_eV": [0.72, 0.72, 0.75, 0.76], "bonded_neighbours_Å": {"Hf107": "O104 2.06, Cl109 2.29, Cl110 2.34, Cl120 2.50, Cl114 2.52, Cl116 2.86"}, "bonds_that_tie_it_to_the_surface_Å": {"Hf107": [2.06, 2.5, 2.52, 2.86]}, "bader_charges_e": {"Hf107": 2.5}, "gap_eV": {"r²SCAN+rVV10": 3.55, "HSE06-D3(BJ)": 4.51}, "band_edges_from_the_vacuum_eV": {"r²SCAN+rVV10": {"highest_filled": -7.9, "lowest_empty": -4.36}, "HSE06-D3(BJ)": {"highest_filled": -8.5, "lowest_empty": -4.0}}, "dipole_e_Å": -0.1, "positions_Å": "O104 6.71 9.08 15.71; Hf107 6.29 8.54 17.65; Cl109 7.94 8.76 19.23; Cl110 4.61 7.65 19.00; Cl114 7.03 6.25 16.92; Cl116 3.93 8.69 16.04; Cl120 5.54 10.93 17.63"}, {"state": "the surface with 1 OCH₃ on its Hf atom and 1 Cl fewer", "formula": "Hf₃₆CH₃O₆₁Cl₂₃", "other_starts_relaxed_by_dft_lie_higher_by_eV": [0.42, 0.57, 0.57, 0.73, 0.73, 0.77, 0.78], "bonded_neighbours_Å": {"Hf107": "O120 1.85, O104 2.08, Cl110 2.36, Cl119 2.53, Cl113 2.54, Cl115 2.83"}, "bonds_that_tie_it_to_the_surface_Å": {"Hf107": [2.08, 2.53, 2.54, 2.83]}, "ligands'_bonds_to_metal_atoms_Å": ["OCH₃: O120–Hf107 1.85"], "rise_from_its_starting_place_Å": -0.02, "bader_charges_e": {"Hf107": 2.55, "O120": -1.19, "sum over the ligands": -0.52}, "gap_eV": {"r²SCAN+rVV10": 3.61, "HSE06-D3(BJ)": 4.57}, "band_edges_from_the_vacuum_eV": {"r²SCAN+rVV10": {"highest_filled": -7.52, "lowest_empty": -3.91}, "HSE06-D3(BJ)": {"highest_filled": -8.13, "lowest_empty": -3.56}}, "dipole_e_Å": 0.22, "positions_Å": "O104 6.70 9.09 15.67; Hf107 6.27 8.54 17.63; Cl110 4.66 7.66 19.11; Cl113 7.02 6.22 16.91; Cl115 3.91 8.67 16.07; Cl119 5.50 10.95 17.60; O120 7.69 8.80 18.79; C121 8.68 9.06 19.75; H122 9.64 8.73 19.37; H123 8.71 10.13 19.96; H124 8.43 8.52 20.67"}, {"state": "CH₃OH", "formula": "CH₄O", "bonded_neighbours_Å": {"H1": "O2 0.96"}, "bader_charges_e": {"H1": 0.56, "O2": -1.11}}, {"state": "HCl", "formula": "HCl", "bonded_neighbours_Å": {"H1": "Cl2 1.28"}, "bader_charges_e": {"H1": 0.29, "Cl2": -0.29}}, {"state": "the surface without its Hf atom and 4 Cl", "formula": "Hf₃₅O₆₀Cl₂₀", "other_starts_relaxed_by_dft_lie_higher_by_eV": [0.0, 0.34, 0.34, 0.5], "bonded_neighbours_Å": {"Cl115": "Hf94 2.48, Hf101 2.60", "O104": "Hf88 1.93, Hf101 1.98", "Hf101": "O104 1.98, O98 1.98, O77 2.00, O93 2.15, O87 2.29, Cl115 2.60", "Hf94": "O99 2.06, O85 2.11, O82 2.12, O93 2.16, O73 2.22, Cl115 2.48, Cl111 2.68", "Cl108": "Hf59 2.53, Hf89 2.55", "Cl109": "Hf95 2.54, Hf100 2.62", "Hf89": "O105 2.04, O80 2.05, O85 2.20, O83 2.25, O71 2.34, Cl114 2.38, Cl108 2.55", "Hf88": "O104 1.93, O84 2.08, O92 2.14, O79 2.20, O72 2.24, O87 2.26, Cl113 2.69"}, "gap_eV": {"r²SCAN+rVV10": 3.48, "HSE06-D3(BJ)": 4.45}, "dipole_e_Å": 0.34, "positions_Å": "Hf88 2.24 9.04 14.48; Hf89 7.80 5.41 14.71; Hf94 8.46 9.37 14.71; Hf101 5.12 10.62 14.81; O104 3.85 9.27 15.52; Cl108 5.81 6.82 13.96; Cl109 3.71 5.14 16.27; Cl115 6.57 9.03 16.29"}, {"state": "HfCl₃(OCH₃)", "formula": "HfCH₃OCl₃", "bonded_neighbours_Å": {"Hf1": "O5 1.86, Cl4 2.32, Cl3 2.32, Cl2 2.32"}, "bader_charges_e": {"Hf1": 2.46, "Cl2": -0.64, "Cl3": -0.64, "Cl4": -0.64, "O5": -1.21}, "homo_lumo_gap_eV": {"r²SCAN+rVV10": 6.04, "HSE06-D3(BJ)": 7.07}, "positions_Å": "Hf1 8.39 8.32 8.83; Cl2 9.05 6.40 7.69; Cl3 6.09 8.32 9.16; Cl4 9.51 8.49 10.86; O5 8.83 9.80 7.79; C6 9.16 10.92 7.01; H7 9.74 10.61 6.14; H8 8.25 11.43 6.68; H9 9.76 11.61 7.61"}, {"state": "HfCl₄", "formula": "HfCl₄", "bonded_neighbours_Å": {"Hf1": "Cl5 2.30, Cl4 2.30, Cl2 2.30, Cl3 2.30"}, "bader_charges_e": {"Hf1": 2.39, "Cl5": -0.6}}]}, "run_times": ["r²SCAN+rVV10 relaxation in our DFT code, with the learned potential PET-MAD choosing the steps, 25 runs (115 to 124 atoms): 49 to 167 s each on 16 vCPUs (AMD EPYC, AMD EPYC 9755, Intel Xeon).", "r²SCAN+rVV10 single point in our DFT code, with a search for lower electronic states, 25 runs (115 to 124 atoms): 109 to 377 s each on 16 vCPUs (AMD EPYC, AMD EPYC 9755, Intel Xeon).", "search for low forms with the learned potential PET-MAD and D3(BJ), 4 runs (115 to 124 atoms): 1,548 to 2,936 s each on 16 vCPUs (AMD EPYC, Intel Xeon).", "search for low forms with the learned potential PET-MAD and D3(BJ), 3 runs (115 to 120 atoms): 1,703 to 2,134 s each on 32 vCPUs (AMD EPYC, Intel Xeon).", "rev-vdW-DF2 single point in our DFT code, with a search for lower electronic states, 4 runs (115 to 124 atoms): 59 to 201 s each on 16 vCPUs (AMD EPYC, AMD EPYC 9755).", "RPBE single point in our DFT code, with a search for lower electronic states, 4 runs (115 to 124 atoms): 42 to 152 s each on 16 vCPUs (AMD EPYC, AMD EPYC 9755).", "HSE06-D3(BJ) single point in our DFT code, with a search for lower electronic states, 2 runs (120 to 124 atoms): 22 to 26 s each on one H100.", "ωB97M-V single point in our DFT code, with a search for lower electronic states, 2 runs (120 to 124 atoms): 77 to 84 s each on one H100.", "search for a molecule's low forms with the learned potential OrbMol-v2, 4 runs (2 to 9 atoms): 9 to 22 s each on 8 vCPUs (AMD EPYC, Intel Xeon).", "r²SCAN+rVV10 relaxation of a molecule in our DFT code, with the learned potential OrbMol-v2 choosing the steps, 4 runs (2 to 9 atoms): 13 to 31 s each on 16 vCPUs (AMD EPYC).", "r²SCAN+rVV10 single point of a molecule in our DFT code, with a search for lower electronic states, 4 runs (2 to 9 atoms): 37 to 113 s each on 8 vCPUs (AMD EPYC, Intel Xeon).", "rev-vdW-DF2 single point of a molecule in our DFT code, with a search for lower electronic states, 4 runs (2 to 9 atoms): 20 to 54 s each on 8 vCPUs (AMD EPYC, Intel Xeon).", "RPBE single point of a molecule in our DFT code, with a search for lower electronic states, 4 runs (2 to 9 atoms): 9 to 24 s each on 8 vCPUs (AMD EPYC).", "HSE06-D3(BJ) single point of a molecule in our DFT code, with a search for lower electronic states, 2 runs (2 to 6 atoms): 17 to 24 s each on 8 vCPUs (AMD EPYC).", "ωB97M-V single point of a molecule in our DFT code, with a search for lower electronic states, 2 runs (2 to 6 atoms): 60 to 80 s each on 8 vCPUs (AMD EPYC).", "HSE06-D3(BJ) single point in our DFT code, with a search for lower electronic states (115 atoms): 23 s on one H200.", "ωB97M-V single point in our DFT code, with a search for lower electronic states (115 atoms): 60 s on one H200.", "HSE06-D3(BJ) single point of a molecule in our DFT code, with a search for lower electronic states (9 atoms): 72 s on 16 vCPUs (AMD EPYC).", "ωB97M-V single point of a molecule in our DFT code, with a search for lower electronic states (9 atoms): 329 s on 16 vCPUs (Intel Xeon).", "HSE06-D3(BJ) single point of a molecule in our DFT code, with a search for lower electronic states (5 atoms): 12 s on one H100.", "ωB97M-V single point of a molecule in our DFT code, with a search for lower electronic states (5 atoms): 16 s on one H200.", "HSE06-D3(BJ) single point in our DFT code, with a search for lower electronic states (115 atoms): 547 s on 16 vCPUs (AMD EPYC).", "ωB97M-V single point in our DFT code, with a search for lower electronic states (115 atoms): 2,744 s on 16 vCPUs (AMD EPYC)."]}